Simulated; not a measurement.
{"formula": "Mg3IO6", "space_group": "R-3", "property": "relaxed structure and formation energy", "method": {"name": "r²SCAN", "program": "dft", "known_error": "On oxides and halides in our tests, it missed measured formation enthalpies by 0.07 eV per atom and volumes by 1% on average. Its competing phases and elements may have used any of our builds. Put on one zero, their energies agreed within 0.13 meV per atom in nine of ten, but about one magnetic run in fifty ended in another state."}, "notes": ["A learned potential took the relaxation's first steps, and DFT finished it. No distortion of lower symmetry was looked for, except any that an order of spins or orbitals brings, so the crystal may be unstable against one.", "The values with spin–orbit coupling rest on a further run, with no atom moved. All the others leave it out.", "The hull is built from a list of measured and predicted phases of these elements, in the same method. Most of those were relaxed by a learned potential and then loosely by DFT, which in a few left the potential's cell as it was.", "A label such as I1 counts that element's sites, in the structure's order.", "The formation energy is relative to hcp Mg, solid I₂ and O₂ molecules.", "Our list of phases has no other structure of this formula, so none was compared.", "The gap in r²SCAN is typically 20 to 30% too narrow, by our tests."], "structure": {"cell": {"a": 8.682, "c": 10.703}, "sites": [["Mg", "18f", 0.0317, 0.251, 0.216], ["I", "3a", 0, 0, 0], ["I", "3b", 0, 0, 0.5], ["O", "18f", 0.0177, 0.1906, 0.8729], ["O", "18f", 0.0475, 0.1975, 0.4013]], "relaxed_in": "r²SCAN", "before_relaxation": {"source": "a calculated one from the Alexandria database", "space_group": "R-3", "cell": {"a": 8.774, "c": 10.834}, "sites": [["Mg", "18f", 0.0315, 0.2503, 0.2158], ["I", "3a", 0, 0, 0], ["I", "3b", 0, 0, 0.5], ["O", "18f", 0.0184, 0.1905, 0.8736], ["O", "18f", 0.0489, 0.1987, 0.4014]]}}, "values": {"formation_energy_eV_per_atom": -1.898, "energy_above_hull_meV_per_atom": 45, "cohesive_energy_eV_per_atom": 4.24, "band_gap_eV": 1.59, "gap_is_direct": false, "least_direct_gap_eV": 1.96, "density_g_per_cm3": 4.22, "volume_Å3_per_atom": 11.65, "magnetic_order": "none", "formation_energy_with_spin_orbit_eV_per_atom": -1.89, "band_gap_with_spin_orbit_eV": 1.59, "least_direct_gap_with_spin_orbit_eV": 1.96, "dimensions_of_bonding": 3, "is_polar": false, "nearest_neighbours_Å": {"I–O": 1.88, "Mg–O": 2.01}, "neighbours": {"Mg": "6 O (5 at 2.01 to 2.14 and 1 at 2.56 Å)", "I1": "6 O at 2.09 Å [IO₆ octahedron, angles 82 to 98°]", "I2": "6 O at 1.88 Å [IO₆ octahedron]", "O1": "3 Mg (1 at 2.01, 1 at 2.05 and 1 at 2.14 Å) and 1 I at 2.09 Å", "O2": "1 I at 1.88 Å and 3 Mg (1 at 2.06, 1 at 2.13 and 1 at 2.56 Å)"}, "shortest_distances_of_other_pairs_Å": {"Mg–Mg": 3.18}, "lowest_mixture_of_other_formulas": [{"formula": "Mg5I2O12", "space_group": "P1", "share_of_atoms": 0.475, "formation_energy_eV_per_atom": -1.749, "structure_is_by_analogy": true}, {"formula": "MgO", "space_group": "Fm-3m", "share_of_atoms": 0.3, "formation_energy_eV_per_atom": -2.973, "structure_is_from": "the Materials Project"}, {"formula": "Mg(IO3)2", "space_group": "P2_1", "share_of_atoms": 0.225, "formation_energy_eV_per_atom": -0.979, "structure_is_from": "the Materials Project"}], "energy_above_that_mixture_meV_per_atom": 45}, "notes_on_the_results": {"notes": ["Through its 6 O, Mg shares edges with 4 Mg and 2 I, and corners with 4 Mg (Mg–O–Mg 114 to 116°) and 2 I. Through its 6 O, each I shares edges with 6 Mg, and corners with 6 Mg.", "The relaxed crystal is itself among the listed phases, one from Alexandria.", "No moments survive from a start with parallel spins.", "The band gap is indirect, from the zone-boundary point k = (0, 0.5, 1) to Γ. The least direct gap lies at a point near k = (0.31, 0.01, 0.26). Here k is in the reciprocal axes of the conventional cell."]}, "run_times": {"relaxation_and_ground_state": ["The learned potential PET-MAD, first guess at the structure, which DFT may not use (20 atoms): 10 s on 4 vCPUs (AMD EPYC).", "r²SCAN single point, 2 runs (20 atoms): 4 s (32 k-points) and 19 s (54 k-points, spin-polarised) on 4 vCPUs.", "r²SCAN single point (20 atoms, 196 k-points): 9 s on 16 vCPUs (Intel Xeon).", "r²SCAN relaxation (20 atoms, 54 k-points, 8 steps): 11 s on 16 vCPUs (Intel Xeon).", "r²SCAN single point with band energies, 2 runs (20 atoms, 54 k-points): 8 s (bands at 63 k-points) and 9 s (bands at 69 k-points) on 16 vCPUs (Intel Xeon).", "r²SCAN single point with band energies (20 atoms, 54 k-points, bands at 15 k-points): 7 s on 4 vCPUs (AMD EPYC).", "r²SCAN+SOC single point with band energies (20 atoms, 32 k-points, bands at 11 k-points): 12 s on 16 vCPUs (Intel Xeon).", "Together these used 16 vCPU-minutes."]}}